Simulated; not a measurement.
{"formula": "NiTiSnS3", "space_group": "P2_1/m", "property": "Mössbauer parameters", "of": {"nucleus": "119Sn"}, "method": {"name": "r²SCAN", "program": "dft", "known_error": "In our tests its isomer shifts missed 27 measured ones by 0.12 mm/s on average, and its splittings were typically a quarter off, and too large for tin(II)."}, "notes": ["The parameters are for atoms at rest. Velocities are for the γ ray of 23.87 keV. The splitting has the sign of eQVzz, for the excited level's tabulated quadrupole moment Q of −132 mb (Stone, IAEA, INDC(NDS)-0833, 2021).", "The isomer shift is against CaSnO₃ or SnO₂, from the density at the nucleus by a straight line that is fitted to the measured shifts of 27 sites. How well it ranks similar crystals hasn't been tested.", "Spin–orbit coupling is left out, which can move the gradients at and beside Sn. In our tests it moved some heavy elements' by next to nothing, and Bi's in Bi₂Se₃ by over half."], "caution": "The crystal's structure or ground state is in some doubt; see the notes after the results.", "structure": {"cell": {"a": 7.473, "b": 3.529, "c": 9.169, "beta": 109.51}, "sites": [["Ni", "2e", 0.0557, 0.25, 0.1178], ["Ti", "2e", 0.6799, 0.25, 0.6569], ["Sn", "2e", 0.1988, 0.25, 0.8214], ["S", "2e", 0.0987, 0.25, 0.3667], ["S", "2e", 0.554, 0.25, 0.366], ["S", "2e", 0.7579, 0.25, 0.9308]], "relaxed_in": "r²SCAN", "starting_structure": "a calculated one from the Alexandria database"}, "values": {"sites": {"Sn": {"isomer_shift_mm_per_s": 3.59, "quadrupole_splitting_mm_per_s": 1.14, "Vzz_1e21_V_per_m2": -13.1, "asymmetry": 0.54, "Vzz_axis": "at 39° to its shortest bond (to Ni)"}}}, "ground_state": {"method": "r²SCAN", "program": "dft", "energy_above_hull_meV_per_atom": 96, "magnetic_order": "none"}, "notes_on_the_results": {"notes": ["By Löwdin's projections, Sn's valence shell holds 1.86 s and 1.78 p electrons, of which the p orbital along the axis of Vzz holds 0.74 electrons, and the two across it 0.52 each on average. These counts move charge from anions to cations, so they compare only between sites with like neighbours, and to about 0.03 electron. In our tests such counts followed large changes of a gradient, but not always those of about 10%. In a few test crystals an s electron was worth about +3.6 mm/s of shift, and a p electron −0.4.", "The remaining notes are on the crystal's structure and ground state.", "In r²SCAN, a gap as narrow as this crystal's is often half the real one, or less."]}, "run_times": {"this_property": ["r²SCAN single point with electric field gradients (12 atoms, 180 k-points): 15 s on 4 vCPUs (AMD EPYC).", "r²SCAN single point (12 atoms, 180 k-points): 20 s on 4 vCPUs (AMD EPYC).", "Together these used 2.3 vCPU-minutes."]}}